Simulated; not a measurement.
{"material": "amorphous SiO₂/largely crystalline HfO₂ with an oxide layer of 50% Sc and 50% Zr", "family": "dipole layers between amorphous silica and largely crystalline hafnia", "design": {"dopant": "Sc", "codopant": "Zr", "share": 50}, "added_cations_1e14_per_cm2": {"Sc": 3.63, "Zr": 3.63}, "method": "Learned potentials made this structure. NEP89 quenched the two films, and PET-MAD relaxed them, and then, with every mass set to 25 u, melted the middle of the stack at 5000 K, held it at 3200 K for 4.5 ps, cooled it to 1400 K in 9 ps and then to 100 K, and relaxed it. r²SCAN at 500 eV (PAW, Γ point, dipole correction) then relaxed it for up to 12 steps, towards 0.12 eV/Å. Atoms tagged 0 stayed where the potentials put them, and those tagged 2 moved as one body. The undoped stacks' and crystalline oxides' values were calculated beforehand in the DFT code, with the same PAW files. A threshold shift is the vacuum step of a blank, which is the same stack with a layer of HfO₂, less this stack's.", "check_against_measurements": "This method missed its check: for six elements, differences between mean shifts were 0.32 V off, where 0.25 was allowed and predicting no change gives 0.44. That supports a large change's direction, and not its size. The other quantities are unchecked. Measured with Sc alone, in other stacks: −0.05 V for a whole film of its oxide, with fixed charge taken out (Adachi et al., ECS Transactions 11(4), 157, 2007). No measured shift was compared for Zr.", "limits": "There is no silicon channel, gate metal or fixed charge, and the layer was put at the interface by hand. The potentials have no explicit long-range electrostatics. PET-MAD's energies favour large dipoles more than r²SCAN's do, so it probably exaggerates differences between layers. The slab's free faces can set its gap. The melt's height is fixed by an assumed volume for each oxide, which the added thickness mostly repeats.", "note": "This is one small glass. Its step scatters from glass to glass by 0.6 to 1.2 V, depending on the layer, so only the mean of many is a prediction. A state's shares are as the DFT code divides it among the atoms, and another division would give other shares.", "zero_of_the_shifts": "The blank only adds HfO₂ to HfO₂, which should shift nothing, yet its vacuum step lies 0.26 ± 0.05 V from that of the stack with no layer, for an unknown cause. So the zero of these shifts is unsure by about that much, and those from the blank were mostly more negative than the measured ones. This layer's mean shift is negative from the blank and positive from the stack with no layer, so the calculation doesn't show which way it moves a threshold.", "threshold_shift_of_all_cells_V": {"mean": -0.01, "standard_error": 0.059, "cells": 127, "mean_from_the_stack_with_no_layer": 0.251}, "r2SCAN": {"vacuum_step_hafnia_less_silica_eV": 0.19, "slab_gap_eV": 4.077, "highest_filled_state_shares": {"Si": 0.0, "O": 0.95, "Hf": 0.04, "Sc": 0.0, "Zr": 0.0}, "lowest_empty_state_shares": {"Si": 0.01, "O": 0.34, "Hf": 0.14, "Sc": 0.19, "Zr": 0.32}, "threshold_shift_V": -0.586, "largest_force_left_eV_per_angstrom": 0.098, "dopants": {"Sc": {"effective_coordination_number": 4.83, "oxygen_bond_angstrom": 2.099, "share_of_its_oxygens_on_Si": 0.5, "share_of_its_oxygens_on_Hf": 0.5}, "Zr": {"effective_coordination_number": 5.26, "oxygen_bond_angstrom": 2.086, "share_of_its_oxygens_on_Si": 0.45, "share_of_its_oxygens_on_Hf": 0.4}}, "Si_O_Si_bridges": 39, "oxygens_on_one_Si": 18, "O_O_bonds": 0}, "structure_from_the_learned_potentials": {"cell_angstrom": [10.5, 10.5, 30.0], "elements": "Si O O Si Si Si Si O O Si Si O Si O O O O O O Si O O Si O O O O Si O Si O Si O O O O O O Si O O O Si O Si O Si Si O Si O Si Si O O Si O O O O O O O Si O Si O O O O O O O O O O Hf O O O O O O Hf Hf O Hf Hf Hf Hf O Hf O O Hf Hf Hf O O O O O O Hf Hf O O O O O O O Hf O O Hf O O O O O Hf O Hf O O O O O O O Hf O Hf O Hf Hf O O O Hf O Hf Hf O O O Sc Zr O O Zr O O Sc Zr O O O O Sc O Zr O Sc O", "tags": "1110011111001010100011011001101010001010101110000111001010011011011101011112112112111111121112112111212211211121221112212111221212211211211122111111111111111111111111", "positions_angstrom": [[8.971, 8.303, 16.402], [2.014, 5.454, 11.082], [4.305, 9.44, 12.79], [3.596, 3.694, 6.714], [5.059, 10.08, 8.534], [6.089, 3.878, 12.096], [1.12, 9.379, 12.46], [7.984, 0.486, 11.556], [9.326, 2.499, 13.29], [5.018, 9.371, 14.272], [6.963, 6.134, 8.302], [6.933, 4.547, 8.592], [9.151, 10.047, 10.949], [4.485, 0.013, 5.324], [4.622, 3.91, 11.222], [4.47, 0.942, 7.838], [1.993, 0.036, 11.714], [0.477, 1.61, 7.981], [4.698, 9.013, 7.386], [1.615, 8.083, 7.173], [2.793, 5.986, 13.382], [10.354, 5.862, 9.424], [4.222, 6.594, 6.667], [10.153, 4.366, 11.468], [7.319, 3.729, 11.014], [10.227, 4.294, 7.323], [6.672, 10.283, 8.701], [4.724, 8.738, 11.372], [8.145, 1.022, 17.985], [5.058, 1.201, 6.321], [9.085, 5.121, 13.823], [3.952, 9.093, 5.923], [10.074, 0.192, 9.816], [4.401, 7.62, 5.386], [2.312, 8.982, 5.964], [0.42, 6.954, 7.101], [8.953, 7.446, 15.003], [8.428, 6.353, 7.599], [4.309, 3.01, 9.734], [5.656, 6.439, 7.409], [10.054, 9.705, 12.245], [4.059, 3.789, 8.262], [2.634, 1.513, 11.702], [3.42, 1.767, 10.272], [7.119, 3.216, 9.456], [4.502, 2.638, 5.87], [7.608, 0.792, 7.802], [0.862, 3.185, 7.798], [8.03, 2.126, 8.673], [7.504, 7.679, 10.88], [10.165, 9.391, 16.717], [0.713, 4.8, 10.32], [9.959, 5.845, 7.84], [2.048, 3.235, 6.698], [8.573, 8.707, 10.271], [10.395, 0.1, 8.235], [6.779, 6.946, 9.653], [1.39, 3.783, 9.225], [3.802, 5.15, 6.066], [4.51, 9.594, 9.997], [6.289, 2.629, 13.157], [8.996, 0.065, 7.373], [0.847, 3.806, 13.89], [2.56, 6.742, 11.957], [0.916, 9.347, 7.974], [9.938, 3.993, 13.025], [5.762, 2.367, 9.555], [3.926, 7.325, 11.292], [6.688, 1.162, 6.486], [1.475, 7.925, 11.831], [2.917, 7.122, 7.582], [8.111, 6.759, 12.006], [4.386, 5.573, 16.872], [7.533, 4.592, 19.964], [9.101, 10.031, 19.867], [6.818, 0.354, 24.676], [2.68, 3.914, 13.084], [5.539, 7.874, 14.696], [8.748, 6.131, 23.036], [5.812, 10.284, 18.266], [9.154, 7.014, 17.405], [10.012, 4.09, 22.295], [6.72, 1.933, 20.008], [2.463, 5.565, 16.162], [8.485, 6.142, 19.165], [6.934, 5.819, 15.725], [7.788, 3.088, 18.718], [2.391, 7.214, 19.4], [0.25, 2.456, 21.294], [5.345, 5.931, 23.546], [8.969, 7.371, 20.768], [5.669, 2.424, 21.732], [1.622, 6.046, 18.039], [3.658, 9.522, 23.504], [7.117, 10.448, 19.83], [10.39, 6.033, 21.743], [7.684, 7.709, 22.33], [3.77, 0.295, 20.56], [1.614, 1.107, 15.347], [1.854, 10.197, 17.909], [6.73, 4.932, 24.52], [3.882, 1.73, 17.67], [0.45, 7.632, 22.8], [5.578, 9.973, 23.486], [3.766, 10.482, 18.643], [6.554, 8.642, 20.688], [7.492, 2.797, 22.586], [6.171, 6.293, 21.721], [2.465, 3.85, 17.422], [3.631, 7.709, 21.168], [2.07, 2.594, 22.421], [0.968, 8.192, 20.264], [2.822, 0.666, 22.248], [6.143, 8.001, 23.656], [6.536, 6.803, 18.539], [5.312, 7.136, 20.108], [8.082, 3.491, 15.595], [6.463, 0.386, 21.869], [4.704, 4.218, 22.523], [5.71, 1.844, 15.68], [3.591, 6.662, 24.048], [3.002, 4.197, 21.379], [4.35, 3.016, 20.257], [10.424, 0.576, 18.56], [8.626, 9.388, 22.947], [9.97, 0.922, 22.391], [1.613, 3.519, 20.012], [8.982, 2.518, 24.625], [3.961, 8.261, 18.654], [1.918, 5.757, 22.013], [4.538, 1.408, 23.072], [0.582, 4.11, 18.297], [3.813, 5.521, 19.758], [8.26, 1.046, 23.507], [10.322, 5.435, 19.791], [10.346, 9.415, 21.561], [8.384, 4.173, 23.721], [9.663, 2.518, 19.584], [0.935, 0.66, 20.326], [6.108, 3.616, 17.573], [2.541, 7.789, 22.804], [1.536, 9.721, 22.552], [4.219, 3.697, 18.331], [9.068, 5.395, 15.876], [6.295, 8.476, 11.642], [6.397, 10.276, 14.257], [2.355, 7.556, 16.032], [7.29, 6.717, 13.743], [7.714, 1.203, 13.363], [1.677, 2.799, 11.713], [6.097, 5.045, 13.237], [6.196, 3.816, 15.354], [7.464, 8.896, 16.629], [0.455, 4.818, 16.167], [5.695, 7.084, 16.684], [1.726, 9.422, 15.909], [8.981, 4.541, 17.813], [1.313, 9.267, 14.023], [8.626, 0.834, 15.195], [0.128, 2.194, 17.318], [3.552, 1.686, 15.363], [3.579, 3.775, 14.925], [6.995, 0.399, 16.429], [3.463, 1.874, 13.102], [10.4, 2.103, 15.307], [3.957, 10.015, 15.381]]}, "structure_after_r2SCAN": {"cell_angstrom": [10.5, 10.5, 30.0], "elements": "Si O O Si Si Si Si O O Si Si O Si O O O O O O Si O O Si O O O O Si O Si O Si O O O O O O Si O O O Si O Si O Si Si O Si O Si Si O O Si O O O O O O O Si O Si O O O O O O O O O O Hf O O O O O O Hf Hf O Hf Hf Hf Hf O Hf O O Hf Hf Hf O O O O O O Hf Hf O O O O O O O Hf O O Hf O O O O O Hf O Hf O O O O O O O Hf O Hf O Hf Hf O O O Hf O Hf Hf O O O Sc Zr O O Zr O O Sc Zr O O O O Sc O Zr O Sc O", "tags": "1110011111001010100011011001101010001010101110000111001010011011011101011112112112111111121112112111212211211121221112212111221212211211211122111111111111111111111111", "positions_angstrom": [[8.853, 8.527, 16.103], [1.986, 5.435, 11.142], [4.213, 9.63, 12.664], [3.596, 3.694, 6.714], [5.059, 10.08, 8.534], [6.003, 4.066, 11.999], [1.008, 9.396, 12.315], [7.888, 0.614, 11.467], [9.269, 2.563, 13.131], [4.886, 9.613, 14.156], [6.963, 6.134, 8.302], [6.933, 4.547, 8.592], [9.046, 10.139, 10.916], [4.485, 0.013, 5.324], [4.54, 3.974, 11.116], [4.47, 0.942, 7.838], [1.883, 0.033, 11.539], [0.477, 1.61, 7.981], [4.698, 9.013, 7.386], [1.615, 8.083, 7.173], [2.56, 6.092, 13.45], [10.41, 5.91, 9.398], [4.222, 6.594, 6.667], [10.09, 4.36, 11.337], [7.27, 3.797, 10.984], [10.227, 4.294, 7.323], [6.672, 10.283, 8.701], [4.643, 8.758, 11.37], [8.096, 1.27, 17.752], [5.058, 1.201, 6.321], [9.109, 5.189, 13.644], [3.952, 9.093, 5.923], [10.037, 0.214, 9.8], [4.401, 7.62, 5.386], [2.312, 8.982, 5.964], [0.42, 6.954, 7.101], [8.769, 7.672, 14.708], [8.428, 6.353, 7.599], [4.294, 2.999, 9.704], [5.656, 6.439, 7.409], [9.944, 9.772, 12.206], [4.059, 3.789, 8.262], [2.547, 1.5, 11.586], [3.391, 1.755, 10.191], [7.107, 3.214, 9.452], [4.502, 2.638, 5.87], [7.608, 0.792, 7.802], [0.862, 3.185, 7.798], [8.03, 2.126, 8.673], [7.466, 7.717, 10.853], [10.079, 9.593, 16.355], [0.712, 4.807, 10.287], [9.959, 5.845, 7.84], [2.048, 3.235, 6.698], [8.432, 8.822, 10.226], [10.395, 0.1, 8.235], [6.75, 6.958, 9.64], [1.39, 3.783, 9.225], [3.802, 5.15, 6.066], [4.499, 9.56, 9.966], [6.153, 2.875, 13.106], [8.996, 0.065, 7.373], [0.823, 3.801, 13.771], [2.401, 6.81, 11.989], [0.916, 9.347, 7.974], [9.912, 4.034, 12.903], [5.755, 2.359, 9.56], [3.794, 7.377, 11.377], [6.688, 1.162, 6.486], [1.283, 7.922, 11.664], [2.917, 7.122, 7.582], [8.128, 6.86, 11.98], [4.319, 5.707, 16.559], [7.509, 4.844, 19.678], [9.084, 10.33, 19.619], [6.784, 0.653, 24.372], [2.626, 3.93, 12.892], [5.346, 8.102, 14.552], [8.714, 6.429, 22.732], [5.755, 10.585, 18.033], [9.082, 7.27, 17.123], [9.978, 4.389, 21.99], [6.697, 2.226, 19.734], [2.374, 5.809, 15.792], [8.44, 6.403, 18.879], [6.795, 6.082, 15.482], [7.723, 3.357, 18.409], [2.356, 7.505, 19.048], [0.213, 2.762, 21.004], [5.312, 6.229, 23.241], [8.922, 7.653, 20.462], [5.632, 2.738, 21.433], [1.621, 6.218, 17.8], [3.624, 9.821, 23.2], [7.092, 10.749, 19.574], [10.357, 6.326, 21.439], [7.65, 8.007, 22.025], [3.76, 0.513, 20.283], [1.538, 1.182, 15.138], [1.774, 10.367, 17.722], [6.696, 5.231, 24.215], [3.735, 1.965, 17.46], [0.416, 7.93, 22.496], [5.544, 10.272, 23.181], [3.711, 10.704, 18.384], [6.514, 8.932, 20.391], [7.458, 3.096, 22.282], [6.146, 6.579, 21.424], [2.367, 4.042, 16.992], [3.571, 8.006, 20.84], [2.036, 2.892, 22.116], [0.939, 8.453, 19.967], [2.788, 0.964, 21.944], [6.11, 8.3, 23.352], [6.475, 7.022, 18.282], [5.269, 7.425, 19.845], [7.894, 3.726, 15.43], [6.429, 0.685, 21.564], [4.67, 4.516, 22.218], [5.602, 2.042, 15.533], [3.557, 6.961, 23.743], [2.958, 4.485, 21.101], [4.28, 3.275, 19.985], [10.384, 0.883, 18.352], [8.592, 9.687, 22.643], [9.936, 1.221, 22.087], [1.607, 3.814, 19.673], [8.949, 2.816, 24.321], [4.002, 8.49, 18.304], [1.885, 6.055, 21.709], [4.504, 1.707, 22.768], [0.531, 4.403, 17.98], [3.774, 5.795, 19.458], [8.226, 1.345, 23.202], [10.273, 5.704, 19.499], [10.315, 9.688, 21.294], [8.35, 4.472, 23.416], [9.62, 2.781, 19.3], [0.954, 0.995, 20.055], [5.954, 3.85, 17.402], [2.507, 8.088, 22.499], [1.503, 10.019, 22.248], [4.055, 4.005, 18.079], [8.939, 5.614, 15.593], [6.2, 8.39, 11.691], [6.272, 10.478, 14.101], [2.43, 7.802, 15.958], [7.009, 7.04, 13.583], [7.561, 1.422, 13.243], [1.582, 2.782, 11.572], [5.938, 5.322, 13.006], [5.992, 4.083, 15.22], [7.363, 9.12, 16.401], [0.376, 5.238, 15.887], [5.518, 7.318, 16.519], [1.635, 9.603, 15.736], [8.936, 4.8, 17.535], [1.357, 9.242, 13.839], [8.508, 1.011, 15.004], [0.07, 2.443, 17.029], [3.47, 1.896, 15.316], [3.654, 3.888, 14.643], [6.881, 0.619, 16.26], [3.366, 1.913, 12.959], [10.319, 2.134, 15.078], [3.88, 10.254, 15.289]]}, "run_times": ["melt and quench of 2 cells with the learned potential PET-MAD, 64 runs (166 atoms): 2,042 to 5,586 s each on 4 vCPUs (AMD EPYC, Intel Xeon).", "r²SCAN relaxation, 128 runs (166 atoms): 121 to 901 s each on 16 vCPUs (AMD EPYC, Intel Xeon).", "HSE06 single point, 4 runs (166 atoms): 577 to 1,641 s each on 16 vCPUs (AMD EPYC, Intel Xeon)."]}